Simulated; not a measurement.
{"formula": "MnH2P2O7", "space_group": "C2/c", "property": "phonon spectrum", "method": {"name": "harmonic phonons by finite displacements in r²SCAN+U", "program": "The DFT code for the forces and phonopy 4.13 for the interpolation, with our own scripts for the force constants and sums", "known_error": "In our tests of r²SCAN on magnetic insulators, mostly with a U, the highest optical frequency at Γ, without any longitudinal shift, was typically 1% from the measured one and at worst 35% (17 crystals), and the entropy, which lacks the spins' part, up to 22% too low (4)."}, "notes": ["The force constants are from frozen waves at 6 distinct wavevectors, on a superlattice that is at least 10 Å across.", "The LO–TO splitting is from Born charges and ε∞ found by perturbation theory with PBEsol+U, on the crystal as relaxed in PBEsol+U, with a U of 3.9 eV on Mn, so the longitudinal modes and the highest frequency are less sure than the rest.", "The optical frequencies at Γ are without the shift of the longitudinal modes.", "The sums over the modes are given whether or not the crystal survives to each temperature, and leave out anharmonicity, thermal expansion and the spins' part.", "An instability between the calculated wavevectors could be missed, as could a weak one to a uniform strain.", "The Debye temperature is that of a Debye spectrum with the same mean frequency, and can lie far from the usual one, which rests on the sound waves.", "The dispersion's lines are in the reciprocal axes of the conventional cell, and run from Γ up to the wave that doubles the primitive cell. A point with * is interpolated, which is least sure for the lowest branches, and can make a real mode imaginary. At ζ = 0 the longitudinal modes have their shift for that direction.", "Wavevectors q are in the reciprocal axes of the conventional cell.", "The remaining notes are on the crystal's structure and ground state.", "In our tests on oxides of divalent Mn or Ni, the gap in r²SCAN with a U was mostly too narrow, by up to 1.8 eV.", "r²SCAN+U can choose the wrong magnetic order, or give one to a crystal that really has none."], "values": {"has_imaginary_modes": false, "highest_frequency_cm-1": 3000, "optical_frequencies_at_gamma_cm-1": [98, 99, 109, 115, 127, 131, 141, 141, 143, 149, 161, 173, 174, 178, 182, 182, 186, 230, 257, 273, 274, 307, 323, 345, 363, 384, 390, 393, 398, 449, 451, 463, 466, 483, 486, 522, 539, 551, 567, 580, 582, 736, 738, 864, 867, 892, 906, 910, 919, 924, 949, 953, 970, 1095, 1100, 1107, 1154, 1210, 1220, 1228, 1230, 1278, 1285, 1299, 1309, 2809, 2818, 2862, 2869], "highest_longitudinal_frequency_at_gamma_cm-1": 3000, "frequencies_at_zone_boundary_cm-1": {"q = (0, 0, 1/2)": [57, 57, 69, 69, 95, 95, 122, 122, 128, 128, 137, 137, 163, 163, 173, 173, 183, 183, 199, 199, 240, 240, 287, 287, 315, 315, 355, 355, 388, 388, 397, 397, 454, 454, 465, 465, 485, 485, 533, 533, 565, 565, 582, 582, 737, 737, 868, 868, 898, 898, 911, 911, 943, 943, 970, 970, 1104, 1104, 1155, 1155, 1215, 1215, 1231, 1231, 1290, 1290, 1307, 1307, 2813, 2813, 2872, 2872], "q = (1/2, 1/2, 0)": [66, 77, 90, 99, 100, 111, 112, 127, 133, 138, 148, 150, 161, 163, 179, 185, 188, 195, 210, 216, 224, 230, 257, 271, 287, 303, 348, 354, 391, 393, 401, 401, 454, 457, 467, 480, 489, 496, 523, 538, 542, 559, 579, 579, 741, 744, 879, 884, 885, 904, 917, 919, 936, 946, 969, 987, 1080, 1100, 1110, 1124, 1214, 1219, 1225, 1250, 1291, 1295, 1312, 1348, 2839, 2848, 2872, 2891], "q = (1/2, 1/2, 1/2)": [76, 78, 90, 90, 96, 116, 118, 121, 135, 141, 145, 148, 160, 167, 175, 180, 194, 200, 207, 211, 227, 234, 259, 261, 292, 302, 346, 356, 390, 396, 400, 401, 454, 457, 469, 478, 490, 492, 525, 537, 539, 559, 578, 582, 741, 744, 880, 883, 885, 907, 909, 924, 937, 945, 971, 987, 1083, 1098, 1116, 1119, 1213, 1218, 1234, 1252, 1275, 1296, 1328, 1336, 2840, 2852, 2866, 2890], "q = (1, 0, 0)": [76, 86, 87, 96, 112, 113, 116, 132, 138, 141, 148, 154, 165, 165, 170, 178, 185, 193, 201, 203, 239, 258, 269, 274, 302, 314, 331, 345, 390, 393, 397, 399, 455, 463, 482, 489, 495, 495, 515, 516, 536, 543, 565, 570, 741, 760, 880, 883, 884, 891, 907, 927, 954, 968, 975, 978, 1061, 1062, 1118, 1141, 1218, 1228, 1237, 1252, 1267, 1301, 1302, 1348, 2807, 2827, 2894, 2927], "q = (1, 0, 1/2)": [83, 83, 100, 100, 109, 109, 124, 124, 129, 129, 147, 147, 176, 176, 179, 179, 185, 185, 204, 204, 244, 244, 273, 273, 308, 308, 339, 339, 393, 393, 395, 395, 460, 460, 481, 481, 498, 498, 516, 516, 539, 539, 568, 568, 750, 750, 881, 881, 888, 888, 916, 916, 960, 960, 978, 978, 1061, 1061, 1130, 1130, 1224, 1224, 1237, 1237, 1288, 1288, 1328, 1328, 2815, 2815, 2912, 2912]}, "dispersion_cm-1": {"(ζ, 0, 0)": {"ζ = 0": [0, 0, 0, 98, 99, 109, 115, 131, 134, 141, 143, 145, 149, 161, 173, 174, 178, 181, 186, 199, 237, 257, 273, 289, 307, 323, 345, 367, 384, 393, 393, 398, 451, 461, 463, 466, 483, 486, 534, 539, 562, 567, 580, 582, 736, 738, 864, 878, 906, 910, 919, 924, 929, 953, 970, 995, 1095, 1100, 1107, 1154, 1210, 1224, 1228, 1230, 1278, 1299, 1309, 1318, 2809, 2818, 2862, 2869], "ζ = 1/2*": [70, 71, 91, 97, 100, 118, 119, 126, 132, 133, 146, 154, 160, 165, 168, 179, 179, 182, 187, 205, 241, 248, 258, 274, 302, 302, 353, 355, 383, 389, 396, 408, 452, 453, 480, 481, 485, 489, 529, 536, 548, 553, 577, 577, 738, 749, 879, 879, 897, 898, 912, 938, 938, 944, 976, 996, 1075, 1081, 1115, 1150, 1216, 1218, 1230, 1244, 1285, 1289, 1308, 1335, 2807, 2821, 2876, 2892], "ζ = 1": [76, 86, 87, 96, 112, 113, 116, 132, 138, 141, 148, 154, 165, 165, 170, 178, 185, 193, 201, 203, 239, 258, 269, 274, 302, 314, 331, 345, 390, 393, 397, 399, 455, 463, 482, 489, 495, 495, 515, 516, 536, 543, 565, 570, 741, 760, 880, 883, 884, 891, 907, 927, 954, 968, 975, 978, 1061, 1062, 1118, 1141, 1218, 1228, 1237, 1252, 1267, 1301, 1302, 1348, 2807, 2827, 2894, 2927]}, "(0, ζ, 0)": {"ζ = 0": [0, 0, 0, 98, 99, 115, 121, 127, 131, 141, 141, 143, 149, 161, 173, 176, 178, 182, 185, 199, 230, 266, 273, 274, 307, 327, 345, 363, 384, 390, 398, 427, 449, 451, 463, 466, 483, 489, 522, 539, 551, 567, 580, 583, 738, 751, 864, 867, 892, 910, 912, 919, 925, 949, 953, 970, 1095, 1100, 1122, 1154, 1210, 1220, 1228, 1255, 1278, 1285, 1309, 1357, 2809, 2862, 2869, 3000], "ζ = 1/2*": [59, 71, 87, 97, 103, 113, 115, 124, 130, 133, 145, 154, 154, 171, 174, 180, 190, 198, 207, 219, 226, 244, 263, 271, 300, 313, 342, 353, 386, 394, 402, 412, 455, 464, 466, 474, 478, 497, 515, 525, 543, 560, 574, 576, 742, 755, 874, 877, 891, 891, 913, 919, 940, 959, 963, 975, 1077, 1097, 1110, 1131, 1210, 1222, 1246, 1248, 1282, 1295, 1307, 1353, 2834, 2857, 2857, 2966], "ζ = 1": [76, 86, 87, 96, 112, 113, 116, 132, 138, 141, 148, 154, 165, 165, 170, 178, 185, 193, 201, 203, 239, 258, 269, 274, 302, 314, 331, 345, 390, 393, 397, 399, 455, 463, 482, 489, 495, 495, 515, 516, 536, 543, 565, 570, 741, 760, 880, 883, 884, 891, 907, 927, 954, 968, 975, 978, 1061, 1062, 1118, 1141, 1218, 1228, 1237, 1252, 1267, 1301, 1302, 1348, 2807, 2827, 2894, 2927]}, "(0, 0, ζ)": {"ζ = 0": [0, 0, 0, 98, 99, 109, 116, 130, 131, 141, 143, 149, 156, 161, 173, 174, 178, 181, 186, 197, 232, 257, 273, 298, 307, 323, 345, 366, 384, 392, 393, 398, 451, 457, 463, 466, 483, 486, 526, 539, 563, 567, 580, 582, 736, 738, 864, 871, 892, 906, 910, 919, 924, 953, 970, 970, 1100, 1107, 1151, 1154, 1210, 1227, 1228, 1230, 1278, 1299, 1300, 1309, 2809, 2818, 2862, 2881], "ζ = 1/4*": [33, 33, 46, 88, 94, 113, 120, 122, 126, 133, 140, 144, 161, 166, 167, 174, 179, 185, 191, 198, 234, 250, 278, 294, 310, 320, 348, 362, 385, 391, 394, 399, 452, 457, 464, 466, 483, 486, 528, 537, 564, 566, 581, 582, 736, 738, 865, 870, 894, 904, 910, 913, 933, 951, 970, 970, 1101, 1106, 1152, 1155, 1211, 1221, 1231, 1231, 1282, 1297, 1302, 1309, 2810, 2816, 2865, 2878], "ζ = 1/2": [57, 57, 69, 69, 95, 95, 122, 122, 128, 128, 137, 137, 163, 163, 173, 173, 183, 183, 199, 199, 240, 240, 287, 287, 315, 315, 355, 355, 388, 388, 397, 397, 454, 454, 465, 465, 485, 485, 533, 533, 565, 565, 582, 582, 737, 737, 868, 868, 898, 898, 911, 911, 943, 943, 970, 970, 1104, 1104, 1155, 1155, 1215, 1215, 1231, 1231, 1290, 1290, 1307, 1307, 2813, 2813, 2872, 2872]}}, "density_of_states": {"bin_width_cm-1": 200, "percent_of_modes": [26, 17, 18, 3, 14, 6, 11, 0, 0, 0, 0, 0, 0, 0, 6]}, "mean_frequency_cm-1": 689, "mean_frequency_by_element_cm-1": {"Mn": 183, "H": 1598, "P": 638, "O": 515}, "debye_temperature_of_the_mean_frequency_K": 1321, "widest_gap_cm-1": 1450, "branch_groups": [{"branches": 28, "range_cm-1": [0, 370], "kinetic_energy_percent": {"O": 65, "Mn": 21, "P": 13}}, {"branches": 4, "range_cm-1": [383, 427], "kinetic_energy_percent": {"O": 90}}, {"branches": 6, "range_cm-1": [448, 500], "kinetic_energy_percent": {"O": 75, "P": 20}}, {"branches": 6, "range_cm-1": [514, 583], "kinetic_energy_percent": {"O": 69, "P": 27}}, {"branches": 2, "range_cm-1": [736, 760], "kinetic_energy_percent": {"O": 57, "P": 39}}, {"branches": 10, "range_cm-1": [864, 1012], "kinetic_energy_percent": {"O": 46, "H": 38, "P": 17}}, {"branches": 4, "range_cm-1": [1061, 1165], "kinetic_energy_percent": {"O": 70, "P": 28}}, {"branches": 4, "range_cm-1": [1206, 1255], "kinetic_energy_percent": {"O": 47, "H": 29, "P": 24}}, {"branches": 4, "range_cm-1": [1267, 1357], "kinetic_energy_percent": {"H": 61, "O": 21, "P": 18}}, {"branches": 4, "range_cm-1": [2807, 3000], "kinetic_energy_percent": {"H": 93}}], "zero_point_energy_meV_per_atom": 128.1, "vibrational_free_energy_meV_per_atom": {"50 K": 128, "100 K": 127, "200 K": 120, "298 K": 107, "600 K": 41, "1000 K": -92}, "vibrational_entropy_J_per_K_mol_atoms": {"50 K": 1.0, "100 K": 3.9, "200 K": 9.7, "298 K": 14.7, "600 K": 26.5, "1000 K": 37.3}, "isochoric_heat_capacity_J_per_K_mol_atoms": {"50 K": 2.4, "100 K": 6.1, "200 K": 10.9, "298 K": 14.1, "600 K": 19.6, "1000 K": 22.2}, "isochoric_specific_heat_at_298_K_J_per_g_K": 0.733, "mean_on_site_force_constant_N_per_m": {"Mn": 140, "H": 197, "P": 1050, "O": 405}, "rms_displacement_along_one_axis_at_298_K_Å": {"Mn": 0.092, "H": 0.15, "P": 0.083, "O": 0.109}, "rms_displacement_along_one_axis_at_0_K_Å": {"Mn": 0.046, "H": 0.124, "P": 0.043, "O": 0.062}, "rms_displacement_by_axis_at_298_K_Å": {"Mn": {"a": 0.09, "b": 0.085, "c": 0.097}, "H": {"a": 0.162, "b": 0.132, "c": 0.155}, "P": {"a": 0.08, "b": 0.077, "c": 0.087}, "O": {"a": 0.111, "b": 0.096, "c": 0.116}}}, "structure": {"cell": {"a": 7.107, "b": 7.893, "c": 9.412, "beta": 101.03}, "sites": [["Mn", "4a", 0, 0, 0], ["H", "8f", 0.2016, 0.2947, 0.1417], ["P", "8f", 0.1686, 0.3774, 0.687], ["O", "4e", 0, 0.5303, 0.25], ["O", "8f", 0.0935, 0.2246, 0.6033], ["O", "8f", 0.1807, 0.1745, 0.1725], ["O", "8f", 0.2439, 0.0158, 0.8889]], "relaxed_in": "r²SCAN+U (U = 1.7 eV on Mn)", "starting_structure": "a calculated one from the Materials Project"}, "ground_state": {"method": "r²SCAN+U", "program": "dft", "energy_above_hull_meV_per_atom": 0, "magnetic_order": "antiferromagnetic"}, "notes_on_the_results": {"notes": ["The zone's boundary is listed only where a wave doubles the cell. The softest mode there has 54% of its kinetic energy on O, 29% on P and 17% on Mn. O moves furthest.", "The forces are those of its calculated antiferromagnetic order at 0 K."]}, "run_times": {"this_property": ["r²SCAN+U single point, 172 runs (spin-polarised): from 22 s (48 atoms, 32 k-points) to 1.9 min (96 atoms, 16 k-points) on 16 vCPUs, summing to 2.6 h.", "PBEsol+U single point, 2 runs (48 atoms, spin-polarised): 13 s (72 k-points) and 16 s (24 k-points) on 16 vCPUs (AMD EPYC).", "PBEsol+U relaxation (48 atoms, 24 k-points, spin-polarised, 10 steps): 28 s on 16 vCPUs (AMD EPYC).", "PBEsol+U single point with band energies, 3 runs (48 atoms, 72 k-points, spin-polarised): from 15 s (bands at 10 k-points) to 60 s (bands at 35 k-points) on 16 vCPUs, summing to 2.2 min.", "PBEsol+U DFPT permittivity and Born charges with their ground state (48 atoms, 24 k-points, further k-points of its own for the field's response, spin-polarised): 62 s on 16 vCPUs (AMD EPYC).", "phonopy, phonon spectrum and thermal properties from given force constants (24 atoms): 24 s on 4 vCPUs (Intel Xeon).", "phonopy, phonon density of states from given force constants (24 atoms): 7 s on 4 vCPUs (Intel Xeon).", "phonopy, phonon dispersion from given force constants (24 atoms): 2 s on 4 vCPUs (Intel Xeon).", "Together these used 43 vCPU-hours."]}}